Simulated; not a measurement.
{"formula": "HfZrCSe", "space_group": "P-6m2", "property": "plasma frequency and Fermi velocity", "method": {"name": "r²SCAN", "program": "The DFT code and BoltzTraP2 26.3.1", "known_error": "In our tests on 28 metals, its plasma frequencies missed the measured ones by 13% in the median and were mostly too high, most of all in the magnets Fe and FeSn, at 1.7 and 2.6 times the measured."}, "notes": ["BoltzTraP2 interpolated the bands from 375 irreducible k-points. The sums over the Fermi surface are at 300 K, without spin–orbit coupling. The plasma frequency is Drude's, unscreened. All electrons are taken to have one mean free path λ, which isn't calculated. Correlations that make electrons heavier are left out."], "structure": {"cell": {"a": 3.458, "c": 12.497}, "sites": [["Hf", "2g", 0, 0, 0.3459], ["Zr", "2h", "1/3", "2/3", 0.1557], ["C", "2i", "2/3", "1/3", 0.2553], ["Se", "1a", 0, 0, 0], ["Se", "1d", "1/3", "2/3", 0.5]], "relaxed_in": "r²SCAN", "starting_structure": "a calculated one from the Open Quantum Materials Database"}, "values": {"plasma_frequency_eV": 3.0, "rms_fermi_velocity_1e5_m_per_s": 5.85, "resistivity_times_mean_free_path_1e-16_ohm_m2": 35.1, "lowest_plasma_frequency_eV": 2.36, "highest_plasma_frequency_eV": 3.27, "resistivity_times_mean_free_path_along_best_axis_1e-16_ohm_m2": 29.1, "resistivity_times_mean_free_path_along_worst_axis_1e-16_ohm_m2": 59.1}, "ground_state": {"method": "r²SCAN", "program": "dft", "energy_above_hull_meV_per_atom": 0, "magnetic_order": "none"}, "notes_on_the_results": {"notes": ["The plasma frequency is 3.27 eV in the ab plane and 2.36 along c, with a root mean square of 3.00. On their own k-mesh, these sums have 0.16 states per eV and atom at the Fermi level.", "The resistivity times λ is 29.1 × 10⁻¹⁶ Ω m² in the ab plane and 59.1 along c, with a harmonic mean of 35.1."]}, "run_times": {"this_property": ["r²SCAN single point with band energies, 2 runs (8 atoms, 484 k-points): 22 s (bands at 72 k-points) and 30 s (bands at 160 k-points) on 4 vCPUs (AMD EPYC).", "r²SCAN single point with band energies, 3 runs (8 atoms, 484 k-points): from 12 s (bands at 375 k-points) to 24 s (bands at 320 k-points) on 16 vCPUs (AMD EPYC), summing to 56 s.", "BoltzTraP2, band interpolation and Boltzmann transport, 3 runs (8 atoms, 5 bands): from 7 s (72 irreducible k-points) to 8 s (160 irreducible k-points) on 4 vCPUs (AMD EPYC), summing to 22 s.", "Together these used 20 vCPU-minutes."]}}